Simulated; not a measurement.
{"reaction": "[Ta(NH2)5]2 → 2 Ta(NH2)5", "what": "Splitting the dimer of pentaamidotantalum, in the gas", "ligands": {"NH2": "amido"}, "about": "Each species is calculated as one uncharged molecule in vacuum, in its lowest form found, whatever its form in a real solid, liquid or vapour. Molecules are chosen to fill series, and some have never been made.", "series": ["Splitting the dimer of M(NH2)5, in the gas", "Splitting the dimer of TaZ5, in the gas"], "method": {"program": "The DFT code, in Gaussian basis sets, with all electrons and scalar relativity (X2C).", "structures": "Shapes, conformers and spins were searched with the learned potential OrbMol-v2. The lowest few of each spin were then relaxed in PBE0-D3(BJ), which also gave the harmonic vibrations. That used x2c-TZVPPall on C and H, and the energies' basis on other atoms.", "energies": "Single points on those structures, each with a search for lower electronic states, in x2c-TZVPPall (quadruple zeta from K on) with added diffuse functions, and with no counterpoise correction. Open shells are unrestricted, and so is a singlet where that lowers it. Each species has the spin that is lowest in ωB97M-V, which is the main method. ωB97M(2) is a double hybrid.", "CCSD(T)": "On restricted Hartree–Fock orbitals, in x2c-TZVPPall, plus MP2's change on going to x2c-QZVPPall with added diffuse functions. Hf to Hg instead have cc-pwCVTZ-PP and cc-pwCVQZ-PP, with core potentials. The valence is correlated, with any shells just under it, and the rest is frozen. It isn't extrapolated to a complete basis.", "thermal_terms": "An ideal gas at 1 bar, of rigid rotors with PBE0-D3(BJ)'s unscaled harmonic vibrations. The entropy of modes under about 100 cm⁻¹ is damped by Grimme's formula. Only one conformer counts, so entropies and free energies of floppy molecules are rough. All the methods share these terms, and the spin–orbit shift.", "charges_and_bond_orders": "Intrinsic charges and spin populations come from the DFT code's own form of intrinsic atomic orbitals, and bond orders are Wiberg–Mayer indices in similar orbitals.", "spin_orbit_coupling": "Its shift is that of self-consistent two-component PBE0, in a triple-zeta basis with spin–orbit core potentials on heavy atoms. A light degenerate radical has its first-order lowering instead, and a free F, Cl or Br atom has its hydride's shift plus that lowering (an atom's from the DFT code's built-in PBE atom)."}, "check_against_measurements": "This reaction counts as unchecked, as the check had too few cases like it. On 20 measured enthalpies of splitting dimers (halides of Li, Na, K, Al, Ga, In, Sn and Fe, and Al2Me6), ωB97M-V is off by a mean of 5 kJ/mol (3.1%), and passes the marks that were set beforehand.", "check_of_the_search": "Of 139 random reactions that were searched again, with 2.5 times the effort and other random starts, 0 of 263 species and 2 of 32 saddles came out over 4 kJ/mol lower. The largest fall in a barrier was 41 kJ/mol (13%). The reaction enthalpies moved by a mean of 0.1 kJ/mol (0.04%). That leaves out 1 whose repeat hadn't ended.", "products_less_reactants": {"enthalpy_at_298_K_kJ_per_mol": {"ωB97M-V": 135.4, "PBE0-D3(BJ)": 125.9, "r²SCAN-D4": 122.4, "ωB97M(2)": 146.7, "CCSD(T)": 148.6}, "agreement": "The 5 values agree on its sign. They span 26 kJ/mol, or 19% of ωB97M-V's.", "its_parts_kJ_per_mol": {"ωB97M-V electronic energy": 146.4, "spin–orbit shift": -1.2, "PBE0-D3(BJ) zero-point energy": -12.6, "heating to 298 K": 2.9}, "PBE0-D3(BJ)_entropy_at_298_K_J_per_mol_K": 225, "ωB97M-V_Gibbs_energy_at_1_bar_kJ_per_mol": {"298 K": 68, "500 K": 21, "700 K": -25}, "D3(BJ)_dispersion's_part_of_PBE0's_value_kJ_per_mol": 35.6}, "ceilings_on_the_rate": {"method": "A rough ceiling, as no path was searched: the equilibrium constant, times the rate at which the two products would rejoin if every collision of hard spheres 5 Å across did so, and at most kT/h. A barrier to rejoining, a change of spin or the need to line up makes the real rate lower, perhaps by powers of ten. It's the forward rate alone, in the high-pressure limit, so a small molecule at a reactor's pressure can be far slower, and a surface far faster. The rates aren't checked against measurements, and an error of 10 kJ/mol changes one 8-fold at 300 °C. The methods share their entropies, whose error can be tenfold too, and isn't in the spread.", "200 °C": {"log10_of_the_rate_per_s": {"ωB97M-V": 6.2, "PBE0-D3(BJ)": 7.2, "r²SCAN-D4": 7.6, "ωB97M(2)": 4.9, "CCSD(T)": 4.7}, "spread_across_methods_in_powers_of_ten": 2.9, "in_ωB97M-V": {"set_by": "the products' parting", "ΔH_kJ_per_mol": 134, "log10_of_the_prefactor_of_exp(−ΔH/RT)_per_s": 21.0}}, "300 °C": {"log10_of_the_rate_per_s": {"ωB97M-V": 8.8, "PBE0-D3(BJ)": 9.7, "r²SCAN-D4": 10.0, "ωB97M(2)": 7.8, "CCSD(T)": 7.6}, "spread_across_methods_in_powers_of_ten": 2.4, "in_ωB97M-V": {"set_by": "the products' parting", "ΔH_kJ_per_mol": 133, "log10_of_the_prefactor_of_exp(−ΔH/RT)_per_s": 20.9}}, "400 °C": {"log10_of_the_rate_per_s": {"ωB97M-V": 10.6, "PBE0-D3(BJ)": 11.4, "r²SCAN-D4": 11.6, "ωB97M(2)": 9.7, "CCSD(T)": 9.6}, "spread_across_methods_in_powers_of_ten": 2.0, "in_ωB97M-V": {"set_by": "the products' parting", "ΔH_kJ_per_mol": 132, "log10_of_the_prefactor_of_exp(−ΔH/RT)_per_s": 20.9}}}, "species": [{"species": "[Ta(NH2)5]2", "name": "pentaamidotantalum dimer", "formula": "H20N10Ta2", "spin": "singlet", "starts_relaxed": {"by the learned potential": 80, "by DFT, until clearly higher": 3}, "in_PBE0-D3(BJ)": {"bonds_to_the_centre": [{"ligand": "NH2", "count": 4, "distances_Å": {"Ta–N": 2.021}, "bond_order": 0.94, "relaxed_force_constant_N_per_m": 266, "ligand's_intrinsic_charge_e": -0.35}, {"ligand": "NH2", "count": 2, "binds": "bridging", "distances_Å": {"Ta–N": [2.22, 2.291]}, "sum_of_those_bonds'_orders": 0.91, "ligand's_intrinsic_charge_e": -0.36}, {"ligand": "NH2", "count": 4, "distances_Å": {"Ta–N": 1.996}, "bond_order": 1.05, "relaxed_force_constant_N_per_m": 327, "ligand's_intrinsic_charge_e": -0.31}], "angles_degrees": {"N–Ta–N": [76, 80, 82, 89, 91, 92, 94, 99, 100, 108, 158, 161, 176]}, "distance_between_the_centres_Å": 3.564, "bond_order_between_the_centres": 0.0, "centre's_charge_e": {"intrinsic": 1.66, "Bader": 2.86}, "dipole_moment_D": 0.05, "highest_filled_level_eV": -5.99, "orbital_gap_eV": 5.57, "zero_point_energy_kJ_per_mol": 682.2, "entropy_at_298_K_J_per_mol_K": 616, "strongest_harmonic_infrared_bands_[cm⁻¹,km/mol]": [[417, 374], [644, 438], [663, 442], [784, 314], [1540, 240]], "atoms_Å": "Ta 0.000 0.000 0.000; N 0.552 -0.432 -1.895; H 0.369 0.066 -2.751; H 0.998 -1.314 -2.108; N -0.933 1.713 -1.060; H -0.409 1.956 -1.892; H -0.950 2.541 -0.478; N -0.743 1.010 1.586; H -0.732 0.592 2.505; H -1.229 1.891 1.624; N 0.132 -1.819 0.812; H -0.588 -2.525 0.839; H 0.968 -2.156 1.264; N 1.867 0.511 0.480; H 2.138 0.945 1.350; H 2.674 0.350 -0.103; Ta -3.050 0.990 -1.555; N -2.300 -0.023 -3.134; H -1.789 -0.890 -3.164; H -2.306 0.395 -4.054; N -2.116 -0.723 -0.494; H -2.102 -1.551 -1.076; H -2.641 -0.965 0.338; N -3.590 1.424 0.343; H -4.035 2.306 0.556; H -3.374 0.941 1.199; N -3.181 2.807 -2.375; H -2.460 3.510 -2.409; H -4.017 3.143 -2.829; N -4.918 0.481 -2.029; H -5.723 0.641 -1.442; H -5.193 0.046 -2.896"}}, {"species": "Ta(NH2)5", "name": "pentaamidotantalum", "formula": "H10N5Ta", "spin": "singlet", "starts_relaxed": {"by the learned potential": 40, "by DFT, until clearly higher": 2}, "in_PBE0-D3(BJ)": {"bonds_to_the_centre": [{"ligand": "NH2", "count": 2, "distances_Å": {"Ta–N": 1.998}, "bond_order": 0.99, "relaxed_force_constant_N_per_m": 326, "ligand's_intrinsic_charge_e": -0.33}, {"ligand": "NH2", "count": 2, "distances_Å": {"Ta–N": 2.024}, "bond_order": 0.96, "relaxed_force_constant_N_per_m": 289, "ligand's_intrinsic_charge_e": -0.34}, {"ligand": "NH2", "count": 1, "distances_Å": {"Ta–N": 1.975}, "bond_order": 1.05, "relaxed_force_constant_N_per_m": 341, "ligand's_intrinsic_charge_e": -0.3}], "angles_degrees": {"N–Ta–N": [84, 89, 98, 117, 126, 164]}, "centre's_charge_e": {"intrinsic": 1.66, "Bader": 2.81}, "dipole_moment_D": 0.29, "highest_filled_level_eV": -6.44, "orbital_gap_eV": 6.0, "zero_point_energy_kJ_per_mol": 334.8, "entropy_at_298_K_J_per_mol_K": 421, "strongest_harmonic_infrared_bands_[cm⁻¹,km/mol]": [[455, 169], [518, 142], [567, 146], [651, 217], [1535, 160]], "atoms_Å": "Ta 0.000 0.000 0.000; N -0.263 -0.181 -1.972; H 0.491 -0.226 -2.638; H -1.154 -0.086 -2.431; N -2.010 0.057 0.232; H -2.621 0.856 0.153; H -2.572 -0.783 0.229; N 1.914 0.410 -0.515; H 2.237 0.992 -1.274; H 2.690 0.230 0.108; N 0.343 -1.664 1.007; H 0.117 -1.809 1.979; H 0.773 -2.491 0.622; N -0.049 1.697 1.053; H 0.680 2.390 1.040; H -0.865 2.031 1.541"}}], "notes_on_the_results": {"remarks": ["The dimer is bridged by 2 NH2."]}, "run_times": ["search over shapes, conformers and spins, with the learned potential OrbMol-v2, 2 runs (16 to 32 atoms): 147 to 830 s each on 4 vCPUs (AMD EPYC).", "PBE0-D3(BJ) relaxations and vibrations, in the DFT code (32 atoms): 2,814 s on 16 vCPUs (AMD EPYC).", "single points in four functionals, with PBE0's charges and bond orders, in the DFT code (32 atoms): 323 s on 16 vCPUs (AMD EPYC).", "PBE0-D3(BJ) relaxations and vibrations, in the DFT code (16 atoms): 473 s on 8 vCPUs (AMD EPYC).", "single points in four functionals, with PBE0's charges and bond orders, in the DFT code (16 atoms): 123 s on 8 vCPUs (AMD EPYC).", "PBE0 single points without and with spin–orbit coupling, in the DFT code (32 atoms): 43 s on 16 vCPUs (AMD EPYC).", "CCSD(T) in a triple-zeta basis, and MP2 in a quadruple-zeta one, in the DFT code (32 atoms): 101 s on one H200.", "PBE0 single points without and with spin–orbit coupling, in the DFT code (16 atoms): 15 s on 4 vCPUs (AMD EPYC).", "CCSD(T) in a triple-zeta basis, and MP2 in a quadruple-zeta one, in the DFT code (16 atoms): 286 s on 16 vCPUs (AMD EPYC)."]}